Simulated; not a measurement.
{"formula": "Ag2Zr(BO3)2", "space_group": "C2/m", "property": "phonon spectrum", "method": {"name": "harmonic phonons by finite displacements in r²SCAN", "program": "Our DFT code for the forces and phonopy 4.13 for the interpolation, with our own scripts for the force constants and sums", "known_error": "In our tests of r²SCAN, 11 of 136 crystals with a measured structure had an imaginary mode, and in 7 crystals whose lowest mode was at 20i to 73i cm⁻¹, VASP's lay within 9 cm⁻¹ of it."}, "notes": ["The force constants are from frozen waves at 6 distinct wavevectors, on a superlattice that is at least 10 Å across.", "The LO–TO splitting is from Born charges and ε∞ found by perturbation theory in our DFT code with r²SCAN.", "The optical frequencies at Γ are without the shift of the longitudinal modes.", "The zone's boundary is listed only where a wave doubles the cell.", "The dispersion's lines are in the reciprocal axes of the conventional cell, and run from Γ up to the wave that doubles the primitive cell. A point with * is interpolated, which is least sure for the lowest branches, and can make a real mode imaginary. At ζ = 0 the longitudinal modes have their shift for that direction.", "A negative frequency is an imaginary one.", "Wavevectors q are in the reciprocal axes of the conventional cell.", "The remaining notes are on the crystal's structure and ground state.", "r²SCAN puts Cu's and Ag's filled d levels too high, so such a compound's gap is typically 0.8 to 1.5 eV too narrow, and can close."], "caution": "Some of these results are doubtful; see the notes after them.", "values": {"has_imaginary_modes": true, "most_imaginary_frequency_cm-1": -144, "most_imaginary_at": "Γ", "highest_frequency_cm-1": 1421, "optical_frequencies_at_gamma_cm-1": [-144, -39, -22, 52, 66, 85, 86, 96, 106, 130, 216, 231, 289, 303, 306, 318, 361, 364, 576, 582, 608, 608, 674, 718, 992, 1031, 1188, 1196, 1264, 1274], "highest_longitudinal_frequency_at_gamma_cm-1": 1416, "frequencies_at_zone_boundary_cm-1": {"q = (0, 0, 1/2)": [-143, -37, 25, 43, 49, 57, 59, 61, 86, 105, 117, 126, 130, 199, 222, 289, 324, 328, 345, 353, 398, 567, 590, 602, 615, 700, 729, 1006, 1028, 1187, 1196, 1263, 1281], "q = (1, 0, 1/2)": [-88, -49, 23, 51, 68, 70, 81, 82, 102, 122, 182, 192, 197, 200, 225, 296, 302, 318, 345, 349, 365, 572, 576, 624, 655, 682, 711, 995, 1002, 1182, 1195, 1276, 1421], "q = (1, 0, 0)": [-84, -58, 52, 52, 53, 62, 72, 117, 123, 146, 174, 201, 210, 210, 212, 267, 308, 317, 321, 346, 384, 566, 580, 621, 650, 685, 719, 986, 1005, 1185, 1194, 1297, 1379], "q = (1/2, 1/2, 1/2)": [-73, -53, 48, 52, 58, 72, 88, 89, 112, 153, 179, 215, 220, 229, 232, 256, 275, 296, 311, 340, 425, 587, 594, 619, 626, 683, 713, 984, 1002, 1218, 1228, 1276, 1346], "q = (1/2, 1/2, 0)": [-68, -60, 42, 51, 56, 62, 69, 97, 117, 134, 167, 194, 211, 216, 242, 255, 300, 302, 314, 355, 417, 583, 598, 608, 633, 680, 714, 993, 998, 1202, 1233, 1262, 1383]}, "dispersion_cm-1": {"(ζ, 0, 0)": {"ζ = 0": [-144, -39, -22, 0, 0, 0, 52, 66, 85, 86, 96, 116, 131, 219, 231, 292, 306, 318, 361, 364, 420, 576, 582, 608, 613, 679, 718, 993, 1031, 1188, 1196, 1274, 1397], "ζ = 1/2*": [-115, -50, 40, 43, 59, 63, 66, 90, 101, 115, 124, 140, 154, 219, 236, 289, 319, 328, 344, 353, 372, 570, 581, 616, 633, 682, 719, 997, 1010, 1191, 1193, 1281, 1392], "ζ = 1": [-84, -58, 52, 52, 53, 62, 72, 117, 123, 146, 174, 201, 210, 210, 212, 267, 308, 317, 321, 346, 384, 566, 580, 621, 650, 685, 719, 986, 1005, 1185, 1194, 1297, 1379]}, "(0, ζ, 0)": {"ζ = 0": [-144, -38, -22, 0, 0, 0, 52, 66, 86, 96, 101, 106, 131, 216, 246, 289, 303, 318, 361, 364, 426, 578, 582, 608, 608, 674, 718, 992, 1031, 1196, 1264, 1274, 1349], "ζ = 1/2*": [-41, 47, 48, 57, 63, 77, 85, 97, 115, 152, 162, 172, 208, 212, 256, 259, 284, 303, 308, 352, 412, 577, 607, 619, 624, 680, 715, 983, 1004, 1201, 1256, 1277, 1352], "ζ = 1": [-84, -58, 52, 52, 53, 62, 72, 117, 123, 146, 174, 201, 210, 210, 212, 267, 308, 317, 321, 346, 384, 566, 580, 621, 650, 685, 719, 986, 1005, 1185, 1194, 1297, 1379]}, "(0, 0, ζ)": {"ζ = 0": [-144, -39, -22, 0, 0, 0, 52, 66, 85, 96, 96, 128, 131, 217, 231, 294, 306, 318, 361, 364, 390, 576, 582, 608, 609, 717, 718, 1001, 1031, 1188, 1196, 1270, 1274], "ζ = 1/4*": [-144, -37, -14, 26, 43, 48, 58, 63, 81, 95, 110, 124, 133, 208, 227, 291, 314, 324, 352, 360, 395, 571, 587, 604, 613, 706, 726, 1004, 1030, 1188, 1196, 1265, 1278], "ζ = 1/2": [-143, -37, 25, 43, 49, 57, 59, 61, 86, 105, 117, 126, 130, 199, 222, 289, 324, 328, 345, 353, 398, 567, 590, 602, 615, 700, 729, 1006, 1028, 1187, 1196, 1263, 1281]}}, "density_of_states": {"bin_width_cm-1": 100, "percent_of_modes": [20, 14, 12, 11, 2, 6, 9, 3, 0, 3, 3, 2, 7, 3, 0], "percent_imaginary": 4.1}, "mean_frequency_cm-1": null, "zero_point_energy_meV_per_atom": null, "vibrational_entropy_J_per_K_mol_atoms": null, "isochoric_heat_capacity_J_per_K_mol_atoms": null}, "structure": {"cell": {"a": 9.078, "b": 5.266, "c": 6.596, "beta": 124.36}, "sites": [["Ag", "4i", 0.1889, 0, 0.6348], ["Zr", "2a", 0, 0, 0], ["B", "4i", 0.4375, 0, 0.2256], ["O", "4i", 0.2744, 0, 0.1885], ["O", "8j", 0.0232, 0.2756, 0.2457]], "relaxed_in": "r²SCAN", "starting_structure": "a calculated one from the Alexandria database"}, "ground_state": {"method": "r²SCAN", "program": "our DFT code", "energy_above_hull_meV_per_atom": 50, "magnetic_order": "none"}, "notes_on_the_results": {"notes": ["There are imaginary modes at 6 of the 6 wavevectors that were calculated. The lowest calculated mode is 144i cm⁻¹ at Γ. It has 100% of its kinetic energy on O. O moves furthest. So the crystal would distort at 0 K, unless zero-point motion prevents it. Heat can make such a structure stable, which harmonic phonons can't show.", "The sums over the modes don't count as values, since they need every mode to be real. With every imaginary mode, which is 4.1% of all, taken as a real one of the same size, the sums over the zone give a mean frequency of 440 cm⁻¹, a zero-point energy of 81.9 meV per atom, and at 298 K an entropy of 24.5 and a heat capacity of 17.4 J/(K·mol of atoms). The lowest gap in the spectrum runs from 426 to 566 cm⁻¹."]}, "run_times": {"this_property": ["Our DFT code, r²SCAN single point, 23 runs (11 atoms, 192 k-points): 9 to 23 s each on 4 vCPUs, summing to 6.6 min.", "Our DFT code, r²SCAN single point, 69 runs (22 atoms, 96 k-points): 8 to 44 s each on 16 vCPUs, summing to 20 min.", "Our DFT code, r²SCAN DFPT permittivity and Born charges with their ground state (11 atoms, 100 k-points, further k-points of its own for the field's response): 26 s on 16 vCPUs (Intel Xeon).", "phonopy, phonon spectrum and thermal properties from given force constants (11 atoms): 6 s on 4 vCPUs (AMD EPYC).", "phonopy, phonon density of states from given force constants (11 atoms): 3 s on 4 vCPUs (AMD EPYC).", "phonopy, phonon dispersion from given force constants (11 atoms): 1 s on 4 vCPUs (AMD EPYC).", "Together these used 5.9 vCPU-hours."]}}